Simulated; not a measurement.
{"material": "amorphous SiO₂/largely crystalline HfO₂ with an oxide layer of 50% Pa and 50% Ti, at 3.6×10¹⁴ cations/cm²", "family": "thinner and thicker dipole layers between amorphous silica and largely crystalline hafnia", "design": {"dopant": "Pa", "codopant": "Ti", "share": 50, "cations": 4}, "added_cations_1e14_per_cm2": {"Pa": 1.81, "Ti": 1.81}, "method": "Learned potentials made this structure. NEP89 quenched the two films, and PET-MAD relaxed them, and then, with every mass set to 25 u, melted the middle of the stack at 5000 K, held it at 3200 K for 4.5 ps, cooled it to 1400 K in 9 ps and then to 100 K, and relaxed it. r²SCAN at 500 eV (PAW, Γ point, dipole correction) then relaxed it for up to 12 steps, towards 0.12 eV/Å. Atoms tagged 0 stayed where the potentials put them, and those tagged 2 moved as one body. The undoped stacks' and crystalline oxides' values were calculated beforehand in the DFT code, with the same PAW files. A threshold shift is the vacuum step of a blank, which is the same stack with a layer of HfO₂, less this stack's. The blank's layer has as many cations as this one. What HSE06 adds to the blank is taken from a blank with eight. No cell was tested for whether bonds still join the silica to the hafnia.", "check_against_measurements": "At this dose the method failed its check. With La, Al and Y, mean shifts from the blank were 0.165 V off, where predicting no shift gives 0.166, though the three came out in the measured order. From the stack with no layer, which wasn't the check's zero, they were 0.05 V off. The measured values were interpolated or scaled from other doses, and the other elements and quantities are unchecked at this one. No measured shift was compared for Pa. Measured with Ti alone, in other stacks: about +0.25 V for 1 nm of its oxide (Maeng et al., Applied Physics Letters 96, 082905, 2010).", "limits": "There is no silicon channel, gate metal or fixed charge, and the layer was put at the interface by hand. The potentials have no explicit long-range electrostatics. PET-MAD's energies favour large dipoles more than r²SCAN's do, so it probably exaggerates differences between layers. The slab's free faces can set its gap. The melt's height is fixed by an assumed volume for each oxide, which the added thickness mostly repeats.", "note": "This is one small glass. Its step scatters from glass to glass by 0.6 to 1.2 V, depending on the layer, so only the mean of many is a prediction. A state's shares are as the DFT code divides it among the atoms, and another division would give other shares.", "zero_of_the_shifts": "The blank only adds HfO₂ to HfO₂, which should shift nothing, yet its vacuum step lies 0.21 ± 0.05 V from that of the stack with no layer, for an unknown cause. So the zero of these shifts is unsure by about that much, and those from the blank were mostly more negative than the measured ones. This layer's mean shift is negative from the blank and positive from the stack with no layer, so the calculation doesn't show which way it moves a threshold.", "threshold_shift_of_all_cells_V": {"mean": -0.113, "standard_error": 0.058, "cells": 128, "mean_from_the_stack_with_no_layer": 0.1}, "r2SCAN": {"vacuum_step_hafnia_less_silica_eV": -0.818, "slab_gap_eV": 2.238, "highest_filled_state_shares": {"Si": 0.0, "O": 0.91, "Hf": 0.05, "Pa": 0.04, "Ti": 0.0}, "lowest_empty_state_shares": {"Si": 0.0, "O": 0.1, "Hf": 0.01, "Pa": 0.87, "Ti": 0.02}, "threshold_shift_V": -1.006, "largest_force_left_eV_per_angstrom": 0.109, "dopants": {"Pa": {"effective_coordination_number": 4.32, "oxygen_bond_angstrom": 2.117, "share_of_its_oxygens_on_Si": 0.0, "share_of_its_oxygens_on_Hf": 1.0}, "Ti": {"effective_coordination_number": 3.99, "oxygen_bond_angstrom": 1.843, "share_of_its_oxygens_on_Si": 0.11, "share_of_its_oxygens_on_Hf": 1.0}}, "Si_O_Si_bridges": 44, "oxygens_on_one_Si": 8, "O_O_bonds": 0}, "structure_from_the_learned_potentials": {"cell_angstrom": [10.5, 10.5, 28.0], "elements": "Si O Si O O O O O O Si O O Si O O O Si O O O Si O O O Si O O O O O Si O Si Si Si Si Si Si O O O O O Si Si O O O Si O O Si O Si Si O O Si O Si O O O O Si O O O O O Si O O Hf O O O O O O O O Hf Hf O Hf O O Hf O O O O O O O O O Hf Hf Hf Hf Hf Hf Hf O Hf O O O O O Hf Hf Hf Hf O O O Hf O O O Hf O O O Hf O O O O O Hf Hf O O O O Hf O Hf O O O O O Pa Ti O Ti O O O O O Pa", "tags": "0010100110000100011111110000010100001110001101101101011001100100011011102112212211121121212121122212121112211112112122112222112222121221121212211111111111111", "positions_angstrom": [[4.132, 8.754, 5.918], [2.688, 8.373, 5.217], [1.865, 8.181, 13.338], [7.721, 10.191, 6.28], [1.343, 6.869, 12.502], [3.812, 10.216, 6.526], [1.936, 1.716, 6.037], [3.494, 3.333, 10.078], [6.384, 7.497, 14.205], [5.612, 3.394, 6.63], [0.353, 2.418, 8.127], [10.269, 0.332, 6.633], [8.254, 7.881, 8.454], [9.229, 2.866, 10.299], [8.756, 3.938, 7.889], [3.432, 5.638, 8.337], [9.342, 2.672, 8.72], [3.332, 8.462, 12.679], [4.424, 6.159, 12.092], [2.114, 1.85, 11.852], [4.227, 7.702, 11.568], [8.246, 3.221, 12.668], [7.421, 1.094, 11.266], [1.263, 6.488, 9.843], [0.407, 1.832, 6.588], [3.043, 1.366, 8.306], [9.001, 9.326, 8.437], [4.945, 4.82, 6.207], [0.233, 7.231, 5.538], [1.776, 7.841, 14.906], [9.237, 6.753, 5.977], [3.566, 7.65, 10.064], [8.638, 3.799, 6.262], [2.546, 6.866, 8.962], [3.883, 5.871, 6.782], [1.753, 7.31, 6.064], [0.846, 5.928, 11.291], [5.868, 1.575, 11.327], [5.16, 1.285, 9.9], [9.83, 2.774, 5.761], [2.514, 5.866, 5.886], [5.71, 3.415, 8.235], [0.859, 4.532, 15.872], [4.416, 5.096, 13.292], [7.04, 8.724, 6.061], [5.061, 0.992, 12.58], [9.32, 8.525, 15.189], [8.46, 1.379, 8.242], [2.591, 3.316, 11.429], [9.837, 1.124, 12.211], [4.424, 7.41, 6.807], [8.334, 6.687, 11.318], [5.634, 8.903, 5.256], [6.928, 4.147, 12.315], [8.713, 2.019, 11.582], [9.16, 6.843, 7.6], [8.917, 5.226, 5.549], [4.328, 2.385, 9.058], [7.972, 7.328, 9.903], [3.354, 1.25, 6.738], [6.888, 8.104, 7.582], [9.746, 5.95, 11.359], [7.098, 3.296, 5.965], [4.581, 2.198, 6.226], [8.854, 0.055, 7.392], [6.404, 5.557, 16.297], [7.033, 9.93, 13.744], [1.863, 7.658, 7.684], [7.255, 5.526, 11.594], [5.684, 8.446, 11.744], [6.756, 8.481, 12.982], [8.114, 7.74, 5.314], [9.181, 1.457, 22.729], [5.368, 0.904, 14.569], [1.096, 9.595, 13.159], [6.372, 1.454, 22.779], [9.182, 4.959, 22.727], [2.79, 8.622, 19.08], [1.442, 3.206, 20.968], [3.937, 8.455, 22.73], [4.52, 2.709, 14.993], [7.983, 5.057, 19.146], [2.539, 3.638, 14.893], [10.476, 10.204, 22.356], [5.533, 2.685, 17.545], [4.092, 3.438, 18.687], [3.932, 1.462, 22.725], [5.229, 5.017, 18.846], [7.809, 1.456, 21.256], [8.004, 10.385, 16.57], [3.973, 6.705, 20.77], [0.928, 6.867, 17.524], [9.188, 8.458, 22.73], [0.047, 2.364, 17.52], [8.773, 5.178, 14.474], [3.929, 4.959, 22.731], [6.371, 4.955, 22.78], [3.967, 3.213, 20.77], [7.823, 6.657, 15.286], [5.226, 6.706, 22.356], [6.435, 6.384, 18.278], [2.561, 4.957, 21.254], [6.17, 3.525, 15.958], [9.59, 6.931, 18.721], [9.023, 3.295, 18.623], [6.692, 3.206, 20.966], [10.479, 6.706, 22.352], [4.541, 10.41, 16.033], [6.131, 10.285, 18.43], [8.192, 1.519, 19.114], [7.753, 8.128, 19.182], [9.218, 3.205, 20.772], [0.618, 8.512, 16.385], [8.134, 10.07, 18.524], [7.809, 4.956, 21.256], [0.991, 1.046, 13.289], [9.221, 10.204, 20.772], [1.122, 4.957, 22.777], [1.678, 10.054, 16.922], [1.785, 1.498, 17.162], [1.122, 1.455, 22.783], [6.378, 8.458, 22.782], [6.695, 10.205, 20.964], [5.222, 3.206, 22.354], [0.693, 3.232, 13.741], [8.236, 3.536, 16.73], [6.697, 6.707, 20.969], [5.229, 10.204, 22.354], [1.445, 10.206, 20.968], [3.972, 10.203, 20.773], [7.042, 1.958, 14.95], [9.222, 6.708, 20.77], [8.411, 6.732, 17.167], [2.564, 8.457, 21.256], [2.558, 1.457, 21.257], [9.89, 0.997, 14.85], [10.421, 4.875, 18.637], [1.448, 6.708, 20.962], [2.929, 1.529, 18.845], [10.472, 3.205, 22.356], [2.05, 1.625, 15.112], [7.814, 8.456, 21.257], [1.129, 8.455, 22.779], [9.891, 8.876, 18.081], [5.973, 4.558, 13.601], [1.412, 4.417, 11.323], [3.468, 3.828, 12.755], [9.62, 3.315, 15.095], [8.552, 10.22, 14.948], [3.672, 5.347, 14.682], [1.421, 5.054, 17.674], [5.213, 7.804, 17.767], [2.772, 3.494, 16.986], [2.56, 4.84, 19.082], [5.994, 3.22, 11.394], [8.184, 7.888, 12.41], [4.228, 9.642, 18.168]]}, "structure_after_r2SCAN": {"cell_angstrom": [10.5, 10.5, 28.0], "elements": "Si O Si O O O O O O Si O O Si O O O Si O O O Si O O O Si O O O O O Si O Si Si Si Si Si Si O O O O O Si Si O O O Si O O Si O Si Si O O Si O Si O O O O Si O O O O O Si O O Hf O O O O O O O O Hf Hf O Hf O O Hf O O O O O O O O O Hf Hf Hf Hf Hf Hf Hf O Hf O O O O O Hf Hf Hf Hf O O O Hf O O O Hf O O O Hf O O O O O Hf Hf O O O O Hf O Hf O O O O O Pa Ti O Ti O O O O O Pa", "tags": "0010100110000100011111110000010100001110001101101101011001100100011011102112212211121121212121122212121112211112112122112222112222121221121212211111111111111", "positions_angstrom": [[4.132, 8.754, 5.918], [2.688, 8.373, 5.217], [1.821, 7.998, 13.289], [7.721, 10.191, 6.28], [1.342, 6.682, 12.441], [3.812, 10.216, 6.526], [1.936, 1.716, 6.037], [3.515, 3.286, 10.04], [6.242, 7.301, 14.168], [5.612, 3.394, 6.63], [0.353, 2.418, 8.127], [10.269, 0.332, 6.633], [8.254, 7.881, 8.454], [9.176, 2.835, 10.293], [8.756, 3.938, 7.889], [3.432, 5.638, 8.337], [9.342, 2.672, 8.72], [3.326, 8.284, 12.722], [4.375, 6.01, 12.017], [2.107, 1.704, 11.737], [4.193, 7.574, 11.562], [8.194, 3.023, 12.64], [7.407, 0.93, 11.177], [1.26, 6.4, 9.793], [0.407, 1.832, 6.588], [3.043, 1.366, 8.306], [9.001, 9.326, 8.437], [4.945, 4.82, 6.207], [0.233, 7.231, 5.538], [1.679, 7.655, 14.844], [9.237, 6.753, 5.977], [3.531, 7.633, 10.068], [8.638, 3.799, 6.262], [2.546, 6.866, 8.962], [3.883, 5.871, 6.782], [1.753, 7.31, 6.064], [0.824, 5.787, 11.21], [5.85, 1.4, 11.243], [5.173, 1.188, 9.788], [9.83, 2.774, 5.761], [2.514, 5.866, 5.886], [5.71, 3.415, 8.235], [0.81, 4.276, 15.767], [4.373, 4.949, 13.224], [7.04, 8.724, 6.061], [5.026, 0.776, 12.46], [9.263, 8.332, 15.114], [8.46, 1.379, 8.242], [2.56, 3.187, 11.346], [9.844, 0.964, 12.026], [4.424, 7.41, 6.807], [8.302, 6.528, 11.259], [5.634, 8.903, 5.256], [6.898, 3.978, 12.246], [8.68, 1.875, 11.504], [9.16, 6.843, 7.6], [8.917, 5.226, 5.549], [4.353, 2.351, 9.025], [7.966, 7.3, 9.898], [3.354, 1.25, 6.738], [6.888, 8.104, 7.582], [9.724, 5.819, 11.269], [7.098, 3.296, 5.965], [4.581, 2.198, 6.226], [8.854, 0.055, 7.392], [6.337, 5.296, 16.202], [6.971, 9.715, 13.712], [1.863, 7.658, 7.684], [7.246, 5.327, 11.47], [5.659, 8.292, 11.703], [6.687, 8.27, 12.967], [8.114, 7.74, 5.314], [9.125, 1.143, 22.612], [5.282, 0.677, 14.468], [1.053, 9.395, 13.018], [6.316, 1.141, 22.662], [9.126, 4.646, 22.609], [2.732, 8.321, 18.956], [1.386, 2.892, 20.85], [3.881, 8.142, 22.613], [4.464, 2.503, 14.88], [7.936, 4.765, 19.011], [2.516, 3.431, 14.784], [10.42, 9.89, 22.238], [5.496, 2.416, 17.436], [4.043, 3.144, 18.576], [3.876, 1.148, 22.608], [5.169, 4.721, 18.755], [7.753, 1.143, 21.139], [8.068, 10.236, 16.511], [3.917, 6.391, 20.653], [0.842, 6.567, 17.425], [9.132, 8.144, 22.612], [-0.008, 2.107, 17.377], [8.693, 4.961, 14.382], [3.873, 4.646, 22.613], [6.315, 4.641, 22.663], [3.911, 2.899, 20.653], [7.72, 6.42, 15.187], [5.17, 6.392, 22.239], [6.346, 6.117, 18.18], [2.505, 4.644, 21.137], [6.131, 3.268, 15.867], [9.499, 6.594, 18.615], [8.962, 2.993, 18.498], [6.636, 2.893, 20.849], [10.423, 6.392, 22.234], [4.423, 10.188, 15.911], [6.083, 9.947, 18.308], [8.127, 1.231, 19.006], [7.68, 7.799, 19.069], [9.162, 2.891, 20.655], [0.526, 8.255, 16.356], [8.054, 9.778, 18.444], [7.753, 4.643, 21.138], [0.962, 0.852, 13.139], [9.165, 9.891, 20.655], [1.066, 4.643, 22.66], [1.56, 9.826, 16.834], [1.736, 1.259, 17.02], [1.066, 1.142, 22.666], [6.322, 8.144, 22.664], [6.639, 9.892, 20.846], [5.166, 2.893, 22.236], [0.644, 3.033, 13.625], [8.211, 3.267, 16.586], [6.641, 6.394, 20.852], [5.173, 9.891, 22.237], [1.389, 9.893, 20.85], [3.916, 9.889, 20.656], [6.963, 1.703, 14.854], [9.166, 6.394, 20.652], [8.349, 6.48, 17.033], [2.508, 8.144, 21.139], [2.502, 1.143, 21.139], [9.825, 0.819, 14.648], [10.364, 4.572, 18.537], [1.392, 6.394, 20.844], [2.896, 1.224, 18.686], [10.416, 2.891, 22.239], [1.989, 1.411, 14.964], [7.758, 8.143, 21.14], [1.073, 8.141, 22.662], [9.811, 8.566, 18.019], [5.936, 4.412, 13.516], [1.366, 4.269, 11.226], [3.425, 3.685, 12.677], [9.592, 3.11, 14.965], [8.521, 10.021, 14.866], [3.621, 5.163, 14.614], [1.366, 4.778, 17.579], [5.129, 7.521, 17.657], [2.736, 3.238, 16.867], [2.507, 4.545, 18.972], [5.966, 3.04, 11.345], [8.118, 7.635, 12.446], [4.15, 9.358, 18.054]]}, "run_times": ["melt and quench of 2 cells with the learned potential PET-MAD, 64 runs (157 atoms): 2,881 to 5,072 s each on 4 vCPUs (AMD EPYC, Intel Xeon).", "r²SCAN relaxation, 128 runs (157 atoms): 194 to 1,286 s each on 16 vCPUs (AMD EPYC, Intel Xeon).", "HSE06 single point, 4 runs (157 atoms): 409 to 692 s each on 16 vCPUs (AMD EPYC)."]}